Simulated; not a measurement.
{"formula": "K3PrBi2Se6", "space_group": "C2/m", "property": "orbital make-up of the electronic states", "method": {"name": "r²SCAN+rVV10, with Löwdin's projections of the states", "program": "our DFT code", "known_error": "In our tests on 61 crystals, our DFT code and VASP agreed within 0.05 eV on a centre and 1 point on a share nine times in ten, but another choice of orbitals often changes a share by 10 to 60% of itself, and typically moves a centre by 0.1 eV, or by 0.3 for an early metal's d and 0.7 for a metal's p."}, "notes": ["Our DFT code projects the states on free atoms' orbitals, made orthogonal by Löwdin's method, and our own script averages over energy, so counts and shares are approximate.", "A shell's centre is the mean energy of the middle 80% of its filled states, over all its element's atoms, and its marks are the means around their 10% and 90% points. Its count includes its share of the bonds, so a formally empty shell has one too.", "Energies are from the valence-band top, and states are counted down to −17 eV. A shell may have gaps between its marks, so its centre is a mean and needn't be a level. Weight in a distant band can pull a mark far out, and the centre too.", "The shares of the highest filled and the lowest empty state are means over any states that are degenerate with them. Those within 0.3 eV can differ, since a flatter band nearby can outweigh that state.", "The rest of the states lies in shells that aren't named, such as most elements' outer s, or in no orbital, as between the atoms. Most metals' empty p shells aren't projected on, so their neighbours' counts and shares take in part of that weight.", "The d shell of Pr is wide enough to take in part of the neighbours' states, so its weight in the filled states can be too high.", "These states are calculated without spin–orbit coupling, which would split Bi 6p and Se 4p.", "The remaining notes are on the crystal's structure and ground state.", "Pr is calculated as trivalent, with its 4f electrons held in the core, so their moment and levels are left out. Its PAW file is pslibrary's, regenerated with an added f projector that was set by agreement with VASP.", "Without spin–orbit coupling, the gap in r²SCAN+rVV10 of a compound of Pb, Bi or Po can be far wider than the real one, as it is in PbTe and Bi₂Te₃.", "With spin–orbit coupling a gap in r²SCAN+rVV10 is usually too narrow, so it needn't be nearer the real one than the gap without.", "The ground state's values with spin–orbit coupling are our DFT code's without it, plus the changes that VASP finds in r²SCAN, since our DFT code can't add it with our PAW files that hold 4f electrons in the core."], "caution": "The crystal's structure or ground state is in some doubt; see the notes after the results.", "values": {"filled_shells": {"K 3p": {"electrons_per_atom": 6.0, "centre_eV": -13.11, "lower_mark_eV": -13.3, "upper_mark_eV": -12.8}, "Pr 5d": {"electrons_per_atom": 1.8, "centre_eV": null, "lower_mark_eV": null, "upper_mark_eV": -0.6}, "Bi 6s": {"electrons_per_atom": 2.0, "centre_eV": -9.68, "lower_mark_eV": -12.6, "upper_mark_eV": -3.1}, "Bi 6p": {"electrons_per_atom": 2.2, "centre_eV": null, "lower_mark_eV": null, "upper_mark_eV": -1.9}, "Se 4p": {"electrons_per_atom": 4.8, "centre_eV": -1.39, "lower_mark_eV": -3.1, "upper_mark_eV": -0.4}}, "shares_within_0.3_eV_of_the_valence_band_top_percent": {"Se 4p": 84, "Bi 6s": 10, "Pr 5d": 3, "the rest": 2}, "shares_within_0.3_eV_of_the_conduction_band_bottom_percent": {"Bi 6p": 56, "Se 4p": 21, "Pr 5d": 1, "the rest": 22}, "shares_of_the_highest_filled_state_percent": {"Se 4p": 86, "Bi 6s": 12, "the rest": 2}, "shares_of_the_lowest_empty_state_percent": {"Bi 6p": 54, "Se 4p": 20, "the rest": 27}}, "structure": {"cell": {"a": 7.435, "b": 12.881, "c": 7.991, "beta": 108.07}, "sites": [["K", "2a", 0, 0, 0], ["K", "4g", 0, 0.3329, 0], ["Pr", "2d", 0, 0.5, 0.5], ["Bi", "4h", 0, 0.1667, 0.5], ["Se", "4i", 0.235, 0, 0.7159], ["Se", "8j", 0.2403, 0.3315, 0.7156]], "relaxed_in": "r²SCAN+rVV10", "starting_structure": "a calculated one from the Alexandria database"}, "ground_state": {"method": "r²SCAN+rVV10", "program": "our DFT code", "energy_above_hull_meV_per_atom": 1, "magnetic_order_without_4f_moments": "none"}, "notes_on_the_results": {"notes": ["Part of Pr 5d lies far down, among the s bands, which pull its lower mark down to −10.4 eV, and can pull its centre too, which comes out at −2.44 eV, so neither is given as a value.", "Part of Bi 6p lies far down, among the s bands, which pull its lower mark down to −9.6 eV, and can pull its centre too, which comes out at −3.30 eV, so neither is given as a value.", "The highest energy at which K 3p holds most of the states is −12.91 eV, with no empty range between that and the next filled states.", "The remaining notes are on the crystal's structure and ground state.", "The ground state's band edges weren't searched for again with spin–orbit coupling, so its gap with that may be too wide."]}, "run_times": {"this_property": ["Our DFT code, r²SCAN+rVV10 single point with density of states (12 atoms, 4×4×4 k-mesh, 648-point k-mesh for the density of states): 55 s on 16 vCPUs (Intel Xeon)."]}}